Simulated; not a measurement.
{"title": "The resistivity that dilute Cl adds to CoSi2", "method": "Plane-wave PAW DFT in our DFT code, at 570 eV with a Fermi–Dirac smearing of 0.1 eV. In a small cell of 81 sites, r²SCAN relaxed each defect from one or more shaken starts with no symmetry, and the lowest end was searched for lower electronic and magnetic states in each functional but LAK, which is run without spin, and only where r²SCAN finds no moment. A moment that gains under 0.01 eV is dropped. That form, and up to two within 0.2 eV of it, were then relaxed with their symmetry held in a large cell of 192 sites at the crystal's own lattice, which chose between them. The resistivity is that of a lone defect in the infinite metal, to all orders in the large cell's self-consistent potential (on 3×3×3 k-points), and is averaged over its equivalent sites and orientations. One at.% is one defect for each 100 of the crystal's atoms. Between the sites, a separate search in that small cell began from the host's own relaxed interstitials, with the guest in the place of a neighbouring host atom. Up to five of its lowest new ends were further starts, and were ranked in the large cell too. One is taken if it's lower by about 0.02 eV or more. PBEsol, RPBE and LAK take the same structure, scaled to their own volume of the crystal. It's the cold, dilute limit, with no phonons, clusters or Kondo effect, and with no spin–orbit coupling unless that is named.", "our tests": "In our r²SCAN tests on about ten symmetric defects in six good metals, a denser mesh or a smearing of 0.04 eV changed the resistivity by at most 2%, and a cell of half the size by at most 4% (or 5% for one very weak scatterer). On 28 impurities' places, about twice as many fresh starts of the same kinds found nothing lower by more than about 0.01 eV, but other kinds of start often did. The functionals' spread is no bound on the error. Every guest between the sites also had a separate search, which began with it in a host atom's place. That found a lower form for about one in twelve, all in compounds, and their records give that form or tell of it. About half of all the guests between the sites also had a wider search in VASP, which led to a form lower than ours for about 4% of them, so some of the rest probably have one too. Where H, B, C, N, O, F, P, S, Cl or Ar stands for a host atom, it was also searched from farther off that site. That found a lower form or pair at about one site in five, as their records say. Other guests had that search only in a few roomy hosts. About 600 of the searched sites also had a wider search in VASP, which led to a still lower form or pair at about 4% of them, so some of the rest probably have one too.", "lab check": "This method passed its lab check on elemental metals. The main method differed from the measured residual resistivities of 67 solutes and vacancies, in 12 elemental metals, by 30% on average, where our limit for passing is 35%. The 6 vacancies were off by a factor of 1.6 on average (5 too high), and the 12 solutes in cobalt by a factor of 1.6 on average (11 too low). The worst was a magnetic solute, too low by a factor of 4.9 in r²SCAN, but within a quarter in three other functionals. The main method differed from 6 less certain values, among them Ru's only two, by a factor of 2.3 on average. We found no measurement for Rh, Ir or a compound.", "host": {"formula": "CoSi2", "structure": "fluorite", "space group": "Fm-3m (225)", "a, b and c in r²SCAN, Å": [5.316, 5.316, 5.316]}, "defects": [{"defect": "Cl as an extra atom that has pushed Co off its site", "the added resistivity in the dilute limit, in µΩ·cm per at.%, as a mean over directions": {"r²SCAN": 22.4, "PBEsol": 22.1, "RPBE": 22.4, "LAK": 22.7}, "the methods' range, as % of their mean": 3, "that resistivity from the small cell, in r²SCAN": {"relaxed": 22.7}, "the relaxed defect, in r²SCAN": {"nearest atoms' distances from it, Å (and those of their sites in the perfect crystal)": ["4 Si at 2.46 (2.10)", "4 Si at 2.84 (2.55)", "1 Co at 3.03 (0.39)"], "largest move of a host atom, Å": 2.64, "its distance from the nearest site, which is Co's, Å": 0.39, "host atoms that moved over 1 Å": ["Co by 2.64 Å, to 2.29 Å from the nearest site, which is Si's"], "swelling of the crystal at a fixed number of sites, Å³, from the stress": 19.0, "Bader charge, e": -0.92, "host atoms' median Bader charges, e": {"Co": -1.18, "Si": 0.59}}, "search": {"starts": 5, "of which ended in this form": 1, "next lowest ends, in r²SCAN": [{"eV higher, in the large cell": 2.1, "nearest atoms": {"Co": 1, "Si": 2}, "shortest distance, Å": 2.02}, {"eV higher, in the large cell": 2.25, "nearest atoms": {"Si": 2, "Co": 2}, "shortest distance, Å": 2.1}, {"eV higher, in the small cell": 2.9, "nearest atoms": {"Si": 4, "Co": 3}, "shortest distance, Å": 2.11}]}, "doubts": ["Some of these results are doubtful; see the notes after them."], "notes_on_the_results": {"doubts": ["A host atom has moved 2.64 Å from its site, so the method is less reliable for it.", "In r²SCAN it lies 0.4 eV above two separate defects, Cl on the Co site and an extra Co atom, so it's probably only metastable against parting into those."]}}, {"defect": "Cl on the Co site", "the added resistivity in the dilute limit, in µΩ·cm per at.%, as a mean over directions": {"r²SCAN": 15.6, "PBEsol": 15.3, "RPBE": 15.6, "LAK": 16.1}, "the methods' range, as % of their mean": 5, "that resistivity from the small cell, in r²SCAN": {"relaxed": 16.0, "with the host's atoms left on their sites": 24.3}, "the relaxed defect, in r²SCAN": {"nearest atoms' distances from it, Å (and those of their sites in the perfect crystal)": ["8 Si at 2.62 (2.30)"], "largest move of a host atom, Å": 0.32, "swelling of the crystal at a fixed number of sites, Å³, from the stress": 15.9, "Bader charge, e": -0.87, "host atoms' median Bader charges, e": {"Co": -1.17, "Si": 0.59}}, "search": {"starts": 2, "of which ended in this form": 2}}, {"defect": "Cl on the Si site", "the added resistivity in the dilute limit, in µΩ·cm per at.%, as a mean over directions": {"r²SCAN": 8.58, "PBEsol": 10.2, "RPBE": 11.5, "LAK": 8.31}, "the methods' range, as % of their mean": 33, "that resistivity from the small cell, in r²SCAN": {"relaxed": 9.26, "with the host's atoms left on their sites": 11.4}, "the relaxed defect, in r²SCAN": {"nearest atoms' distances from it, Å (and those of their sites in the perfect crystal)": ["4 Co at 2.25 (2.30)", "6 Si at 2.81 (2.66)"], "largest move of a host atom, Å": 0.15, "swelling of the crystal at a fixed number of sites, Å³, from the stress": 4.9, "Bader charge, e": -0.56, "host atoms' median Bader charges, e": {"Co": -1.17, "Si": 0.58}}, "search": {"starts": 2, "of which ended in this form": 2}}], "where it sits": {"about": "Each place's energy over the lowest one's, in eV, with any host atom that it replaces returned to the crystal. Vibrations are left out, and this doesn't say how much dissolves. The energies depend on the host's chemical potentials, and are given at the two outer bounds, where one of its own point defects costs nothing. A compound that forms a second phase first can stop an eV or more short of either. A functional is left out if those defects lack it, or if in it they would form by themselves. A place that is lowest at both bounds is lowest at any composition, and otherwise these don't settle it.", "at the bound that is rich in Co": {"as an extra atom that has pushed Co off its site": {"r²SCAN": 0.6, "PBEsol": 0.47, "RPBE": 0.56}, "on the Co site": {"r²SCAN": 0.21, "PBEsol": 0.13, "RPBE": 0.26}, "on the Si site": {"r²SCAN": 0.0, "PBEsol": 0.0, "RPBE": 0.0}}, "at the bound that is rich in Si": {"as an extra atom that has pushed Co off its site": {"r²SCAN": 1.33, "PBEsol": 1.19, "RPBE": 1.2}, "on the Co site": {"r²SCAN": 0.0, "PBEsol": 0.0, "RPBE": 0.0}, "on the Si site": {"r²SCAN": 1.2, "PBEsol": 1.15, "RPBE": 1.1}}, "halfway between those": {"as an extra atom that has pushed Co off its site": {"r²SCAN": 0.86, "PBEsol": 0.76, "RPBE": 0.75}, "on the Co site": {"r²SCAN": 0.0, "PBEsol": 0.0, "RPBE": 0.0}, "on the Si site": {"r²SCAN": 0.49, "PBEsol": 0.51, "RPBE": 0.42}}}, "series": ["The resistivity of Cl between the sites in conductors for wiring", "The resistivity of foreign atoms between the sites of CoSi2", "The resistivity of Cl in place of an atom in conductors for wiring", "The resistivity of foreign atoms on the Co site of CoSi2", "The resistivity of foreign atoms on the Si site of CoSi2"], "structures, in r²SCAN": {"crystal": {"primitive vectors, Å": [[0.0, 2.658, 2.658], [2.658, 0.0, 2.658], [2.658, 2.658, 0.0]], "atoms, Å": ["Co 0 0 0", "Si 1.329 1.329 1.329", "Si 3.987 3.987 3.987"], "supercell, in primitive vectors": [[4, 0, 0], [0, 4, 0], [0, 0, 4]]}, "Cl as an extra atom that has pushed Co off its site": {"place in the crystal, Å": [2.658, 2.658, -0.387], "nearest atoms, from there": ["Cl 0 0 0", "Si -1.526 1.526 -1.179", "Si 1.526 -1.526 -1.179", "Si -1.526 -1.526 -1.179", "Si 1.526 1.526 -1.179", "Si -1.507 -1.507 1.87", "Si 1.507 1.507 1.87", "Si -1.507 1.507 1.87", "Si 1.507 -1.507 1.87", "Co 0 0 3.025", "Co -2.668 0 -2.298", "Co 0 2.668 -2.298", "Co 0 -2.668 -2.298", "Co 2.668 0 -2.298", "Co -2.629 -2.629 0.37", "Co 2.629 2.629 0.37", "Co -2.629 2.629 0.37", "Co 2.629 -2.629 0.37", "Co 0 -2.596 3.064", "Co 2.596 0 3.064", "Co -2.596 0 3.064", "Co 0 2.596 3.064", "Si 1.328 -1.328 -3.674", "Si -1.328 1.328 -3.674", "Si -1.328 -1.328 -3.674", "Si 1.328 1.328 -3.674"]}, "Cl on the Co site": {"place in the crystal, Å": [0.0, 0.0, 0.0], "nearest atoms, from there": ["Cl 0 0 0", "Si 1.513 1.513 1.513", "Si -1.513 -1.513 1.513", "Si -1.513 1.513 -1.513", "Si -1.513 1.513 1.513", "Si 1.513 -1.513 -1.513", "Si 1.513 -1.513 1.513", "Si 1.513 1.513 -1.513", "Si -1.513 -1.513 -1.513", "Co 2.645 2.645 0", "Co -2.645 -2.645 0", "Co 2.645 0 2.645", "Co 0 -2.645 2.645", "Co -2.645 0 -2.645", "Co 0 2.645 -2.645", "Co 0 2.645 2.645", "Co -2.645 0 2.645", "Co -2.645 2.645 0", "Co 0 -2.645 -2.645", "Co 2.645 0 -2.645", "Co 2.645 -2.645 0"]}, "Cl on the Si site": {"place in the crystal, Å": [1.329, 1.329, 1.329], "nearest atoms, from there": ["Cl 0 0 0", "Co -1.299 -1.299 -1.299", "Co 1.299 1.299 -1.299", "Co 1.299 -1.299 1.299", "Co -1.299 1.299 1.299", "Si 0 0 2.806", "Si 0 2.806 0", "Si -2.806 0 0", "Si 2.806 0 0", "Si 0 -2.806 0", "Si 0 0 -2.806", "Si 2.652 2.652 0.016", "Si -2.652 -2.652 0.016", "Si 2.652 0.016 2.652", "Si -0.016 -2.652 2.652", "Si -2.652 0.016 -2.652", "Si -0.016 2.652 -2.652", "Si 0.016 2.652 2.652", "Si -2.652 -0.016 2.652", "Si -2.652 2.652 -0.016", "Si 0.016 -2.652 -2.652", "Si 2.652 -0.016 -2.652", "Si 2.652 -2.652 -0.016"]}}, "run_times": ["r²SCAN relaxation of the perfect crystal in our DFT code (3 atoms): 4 s on 8 vCPUs (AMD EPYC).", "r²SCAN relaxations from several starts, without symmetry, in our DFT code, 4 runs (81 to 82 atoms): 619 to 1,688 s each on 16 vCPUs (AMD EPYC, Intel Xeon).", "r²SCAN relaxation in our DFT code, 5 runs (192 to 193 atoms): 54 to 489 s each on 16 vCPUs (AMD EPYC, Intel Xeon 6975P-C).", "r²SCAN search for lower electronic states in our DFT code, 3 runs (81 to 82 atoms): 159 to 738 s each on 16 vCPUs (AMD EPYC, Intel Xeon Platinum 8488C).", "PBEsol stresses of the perfect crystal, for its volume, in our DFT code (3 atoms): 7 s on 8 vCPUs (AMD EPYC).", "PBEsol search for lower electronic states in our DFT code, 3 runs (81 to 82 atoms): 118 to 222 s each on 16 vCPUs (AMD EPYC, AMD EPYC 9755).", "RPBE stresses of the perfect crystal, for its volume, in our DFT code (3 atoms): 8 s on 8 vCPUs (AMD EPYC).", "RPBE search for lower electronic states in our DFT code, 3 runs (81 to 82 atoms): 144 to 254 s each on 16 vCPUs (AMD EPYC, AMD EPYC 9755).", "r²SCAN residual resistivity in our DFT code, 8 runs (81 to 193 atoms): 47 to 250 s each on 16 vCPUs (AMD EPYC).", "PBEsol residual resistivity in our DFT code, 3 runs (192 to 193 atoms): 178 to 223 s each on 16 vCPUs (AMD EPYC).", "RPBE residual resistivity in our DFT code, 3 runs (192 to 193 atoms): 159 to 233 s each on 16 vCPUs (AMD EPYC, Intel Xeon).", "LAK stresses of the perfect crystal, for its volume, in our DFT code (3 atoms): 12 s on 8 vCPUs (AMD EPYC).", "LAK residual resistivity in our DFT code, 3 runs (192 to 193 atoms): 185 to 490 s each on 16 vCPUs (AMD EPYC, Intel Xeon Platinum 8488C).", "r²SCAN single point on the perfect supercell in our DFT code, 2 runs (81 to 192 atoms): 10 to 12 s each on 16 vCPUs (AMD EPYC).", "PBEsol single point on the perfect supercell in our DFT code (192 atoms): 10 s on 16 vCPUs (AMD EPYC).", "RPBE single point on the perfect supercell in our DFT code (192 atoms): 10 s on 16 vCPUs (AMD EPYC).", "r²SCAN stresses of the perfect crystal, for its volume, in our DFT code (3 atoms): 13 s on 8 vCPUs (AMD EPYC)."]}